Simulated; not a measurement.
{"material": "P4₂/mnm TiO₂(100) on P-6m2 WC(10-10)", "what": "A dielectric film's permittivity, and the inverse capacitance of its ideal interface, calculated in r²SCAN+rVV10", "check_against_measurements": "The interface capacitance from this method failed its check against measurements, so it is only an ideal, abrupt interface's and shouldn't be taken for a real device's. On six measured capacitors it did worse than guessing, being about 60 m²/F too low for two of amorphous Al₂O₃, for which sapphire stood in, and from 7 too low to 9 too high for the others. The permittivities were far better than guessing, but also missed the bars that were set beforehand: the static one through a few crystals with soft modes, and the electronic one narrowly.", "cell": {"method": "Both lattices are from r²SCAN+rVV10 in VASP, and the electrode is strained to fit the film. This is the pair's smallest fit, whose faces needn't be those that would grow. The learned potential PET-MAD, with D3's dispersion, relaxed 32 placings and chose the endings and how the two lie. r²SCAN+rVV10 in our DFT code then relaxed the stack to 0.01 eV/Å, within any symmetry that it nearly had, and with the electrode's last 3 Å held where that potential left it. The DFT runs have no spin. It wasn't searched for unstable modes, and nothing tests whether the two would react.", "film": {"bulk_lattice_lengths_A": [4.587, 4.587, 2.957], "atoms": 90, "thickness_between_outer_atoms_A": 22.4, "plane_at_the_interface_before_relaxing": "3 O"}, "electrode": {"bulk_lattice_lengths_A": [2.905, 2.905, 2.833], "atoms": 40, "thickness_between_outer_atoms_A": 8.3, "plane_at_the_interface_before_relaxing": "5 C", "strain_in_the_plane": "+1.8% and −2.8%"}, "shortest_distance_across": "2.17 Å, from the electrode's W to the film's O"}, "definitions": "The permittivity is along the film's normal. For a film of thickness t, 1/C per area is t/(ε ε₀) plus this one interface's inverse capacitance, and a capacitor's other interface adds its own. t counts from where the film would begin if all its atoms had the density of its middle, and each Å by which that plane is moved into the film adds 11.29/ε m²/F. A negative value only means that the film acts thinner than t. The added oxide thickness is the same quantity in Å of SiO₂. The electrode's imperfect screening is included. A small part of that, the Fermi level's rise within its bands, was worked out from its levels outside the program. Here t counts from 1.11 Å above the electrode's highest atom. Our DFT code's own output counts t from the input's dielectric_boundary, midway between the two sides, and lacks that small part, so it prints another value.", "with_relaxed_ions": {"method": "r²SCAN+rVV10, on 9×2 k-points with 0.15 eV of Gaussian smearing. A charged sheet over the film draws in 3×10¹² electrons per cm², and the values come from a straight line through the potential's change in the film. The ions relax in its field, at 0 K, with the film free along its normal and in shear but clamped in its plane. Constant forces cancel those that the first relaxation left.", "program": "Our DFT code (PAW, 500 eV)", "known_error": "The permittivity was a median of 4% from measurements at room temperature, on 39 crystals, but four of the five measured above 30 came out 18 to 110% too high. The inverse capacitance failed its check, and in trials on about 40 stacks a thicker film, a tighter relaxation or an electrode's finer k-mesh moved it by up to 0.8 m²/F, but for one that then fell into another structure. Along one direction, this crystal's permittivity was 110% too high in a stack and 230% in the bulk.", "warnings": ["Some of these results are doubtful; see the notes after them."], "errors_from_the_lines_bend_and_any_leak_alone": {"permittivity": 5.0, "inverse_capacitance_m2_per_F": 0.02}, "static_permittivity": 195.0, "inverse_interface_capacitance_m2_per_F": 0.4, "added_oxide_thickness_A": 0.1, "notes_on_the_results": {"warnings": ["The gate stack's results may be inaccurate because the permittivity varies by 2.7% near the middle of the film. Use a thicker film of one material.", "So high a permittivity rests on a soft mode, and is very sensitive to the lattice and the temperature."]}}, "with_frozen_ions": {"method": "r²SCAN+rVV10, on 9×2 k-points with 0.15 eV of Gaussian smearing. A charged sheet over the film draws in 3×10¹² electrons per cm², and the values come from a straight line through the potential's change in the film. The ions are frozen.", "program": "Our DFT code (PAW, 500 eV)", "known_error": "The permittivity was 5% too high on average, against 36 measured crystals. This inverse capacitance wasn't compared with measurements. A k-mesh twice as fine moved it by up to 0.3 m²/F on ten electrodes. VASP repeated it within 0.5 on five of the six stacks that had a value in both codes.", "errors_from_the_lines_bend_and_any_leak_alone": {"permittivity": 0.02, "inverse_capacitance_m2_per_F": 0.06}, "electronic_permittivity": 6.54, "inverse_interface_capacitance_m2_per_F": -0.3, "added_oxide_thickness_A": -0.1}, "bulk_crystal": {"method": "The dielectric response of the film's bulk crystal in r²SCAN+rVV10, along the film's normal, at 0 K and in a fixed cell", "program": "our DFT code", "known_error": "Against measurements, the electronic value was 5% too high on average (41 crystals). The static one was a median of 5% off (43), but up to 60% too high where a mode is soft, and over three times too high in rutile.", "warnings": ["Some of these results are doubtful; see the notes after them."], "pressure_at_this_lattice_GPa": -1.0, "static_permittivity": 311.0, "electronic_permittivity": 6.61, "notes_on_the_results": {"warnings": ["The static dielectric tensor may be off by 0.2% because a polar mode is soft. Rerun with .accuracy('high') and without any SCF tolerance, then compare the two tensors."]}}, "structure": {"about": "As relaxed above. The first 90 atoms are the film's.", "cell_in_the_plane_A": [[2.957, 0.0], [0.0, 13.762]], "symbols": "O Ti O O Ti O O Ti O O Ti O O Ti O O Ti O O Ti O O Ti O O Ti O O Ti O O Ti O O Ti O O Ti O O Ti O O Ti O O Ti O O Ti O O Ti O O Ti O O Ti O O Ti O O Ti O O Ti O O Ti O O Ti O O Ti O O Ti O O Ti O O Ti O O Ti O W C W C W C W C W C W C W C W C W C W C W C W C W C W C W C W C W C W C W C W C", "positions_A": "2.95 1.81 38.12; 1.48 2.32 37.16; 0.00 3.51 36.37; 1.48 1.13 35.77; 2.95 13.85 34.91; 1.48 3.84 34.02; 0.00 1.56 33.48; 1.47 2.37 32.56; 0.00 3.36 31.70; 1.48 1.05 31.19; 0.00 0.08 30.29; 1.48 3.84 29.41; 0.00 1.54 28.91; 1.48 2.40 28.01; 0.00 3.34 27.12; 1.48 1.04 26.63; 0.00 0.09 25.76; 1.48 3.83 24.85; 0.00 1.55 24.34; 1.48 2.45 23.52; 0.00 3.35 22.56; 1.48 1.13 22.04; 0.00 0.24 21.18; 1.48 3.76 20.20; 2.96 1.45 19.60; 1.48 2.27 18.59; 2.96 3.31 17.89; 1.48 1.00 17.15; 0.00 13.53 16.46; 1.48 3.78 15.73; 2.95 6.39 38.12; 1.48 6.90 37.15; 0.00 8.10 36.36; 1.48 5.71 35.77; 2.95 4.65 34.91; 1.48 8.44 34.02; 0.00 6.15 33.49; 1.47 6.97 32.59; 0.00 7.95 31.71; 1.48 5.65 31.20; 0.00 4.70 30.30; 1.48 8.43 29.42; 0.00 6.14 28.91; 1.48 7.04 28.03; 0.00 7.92 27.12; 1.48 5.64 26.62; 0.00 4.74 25.77; 1.48 8.40 24.81; 0.00 6.08 24.31; 1.48 6.90 23.35; 0.00 7.86 22.52; 1.48 5.60 21.96; 0.00 4.56 21.09; 1.48 8.39 20.22; 2.96 6.08 19.64; 1.48 6.94 18.84; 2.96 7.96 17.91; 1.48 5.77 17.28; 2.96 4.72 16.45; 1.48 9.03 15.68; 2.95 11.00 38.12; 1.48 11.50 37.15; 0.00 12.69 36.36; 1.48 10.30 35.77; 2.95 9.24 34.92; 1.48 13.03 34.02; 0.00 10.74 33.49; 1.47 11.58 32.60; 0.00 12.53 31.71; 1.48 10.23 31.20; 0.00 9.29 30.34; 1.48 13.00 29.40; 0.00 10.71 28.91; 1.48 11.52 27.98; 0.00 12.50 27.11; 1.48 10.20 26.61; 0.00 9.26 25.66; 1.48 13.01 24.83; 0.00 10.72 24.33; 1.48 11.60 23.41; 0.00 12.53 22.55; 1.48 10.15 22.09; -0.01 9.26 21.17; 1.48 13.07 20.37; 0.00 10.76 19.92; 1.48 11.67 19.05; 0.00 12.55 18.14; 1.48 10.33 17.69; 2.95 9.41 16.83; 1.48 12.47 15.90; 2.95 1.21 6.00; 1.47 2.59 6.73; 1.48 1.21 8.44; 0.00 2.59 9.27; 0.00 1.21 10.95; 1.48 2.60 11.76; 1.48 1.22 13.43; 2.96 2.56 13.96; 2.95 3.97 6.00; 1.47 5.34 6.73; 1.48 3.97 8.44; 0.00 5.34 9.28; 2.96 3.97 10.96; 1.48 5.33 11.81; 1.48 3.96 13.57; 0.00 5.40 14.31; 2.95 6.72 6.00; 1.47 8.09 6.73; 1.48 6.72 8.44; 0.00 8.10 9.27; 2.96 6.72 10.95; 1.48 8.10 11.75; 1.48 6.69 13.45; 2.96 8.03 13.88; 2.95 9.47 6.00; 1.47 10.85 6.73; 1.48 9.47 8.44; 0.00 10.85 9.29; 0.00 9.48 10.96; 1.48 10.86 11.81; 1.48 9.47 13.53; 2.96 10.86 14.11; 2.95 12.22 6.00; 1.47 13.60 6.73; 1.48 12.22 8.44; 0.00 13.60 9.28; 0.00 12.22 10.98; 1.48 13.58 11.81; 1.48 12.24 13.61; 2.96 13.71 14.24"}, "run_times": ["structure search with the learned potential PET-MAD and D3 (130 atoms): 280 s on 16 vCPUs (AMD EPYC).", "r²SCAN+rVV10 relaxation of the stack in our DFT code (130 atoms): 947 s on 16 vCPUs (AMD EPYC).", "r²SCAN+rVV10 gating of the stack with frozen ions in our DFT code (130 atoms): 582 s on 16 vCPUs (AMD EPYC).", "r²SCAN+rVV10 gating of the stack with relaxed ions in our DFT code (130 atoms): 2,422 s on 32 vCPUs (AMD EPYC).", "r²SCAN+rVV10 dielectric response of the bulk crystal in our DFT code (6 atoms): 30 s on 16 vCPUs (Intel Xeon)."]}